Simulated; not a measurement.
{"formula": "ZrS2", "space_group": "P-3m1", "property": "an insulator's gap by GW with its levels iterated, and r²SCAN's screening held", "method": {"name": "evGW₀, starting from the crystal as relaxed in r²SCAN+rVV10", "program": "VASP 6.6.1; our DFT code", "as_run": ["evGW₀, by VASP on top of our DFT code's G₀W₀, on the structure that r²SCAN+rVV10 relaxed in our DFT code, without spin–orbit coupling or phonons. The levels in G are iterated, while the orbitals and the screening stay r²SCAN's."], "by_quantity": ["band gap, least direct gap: evGW₀"], "in_general": "The quasiparticle levels are put back into the Green's function until they reproduce themselves, while the orbitals and the screening stay r²SCAN's. That suits s and p semiconductors, and fails where r²SCAN's bands are poor. Spin–orbit coupling and phonons are left out. On nine simple solids it missed measured gaps, with phonons' effect removed, by 0.1 eV on average and 0.4 at worst. Our DFT code calculates the first step and VASP the further cycles. Our own scripts extrapolate the first step in plane waves and k-points, add the cycles' change, and interpolate onto denser bands."}, "notes": ["evGW₀, by VASP on top of our DFT code's G₀W₀, on the structure that r²SCAN+rVV10 relaxed in our DFT code, without spin–orbit coupling or phonons. The levels in G are iterated, while the orbitals and the screening stay r²SCAN's."], "values": {"band_gap_by_evGW₀_in_eV": 2.06, "least_direct_gap_by_evGW₀_in_eV": 2.77}, "structure": {"cell": {"a": 3.674, "c": 5.86}, "sites": [["Zr", "1a", 0, 0, 0], ["S", "2d", "1/3", "2/3", 0.2462]], "relaxed_in": "r²SCAN+rVV10", "starting_structure": "a calculated one from the Materials Project"}, "notes_on_the_results": {"notes": ["Band gap by evGW₀: 2.06 eV, indirect, from Γ to L. The least direct gap is 2.77 eV, at Γ.", "Between the two edge states r²SCAN gives a gap of 1.19 eV, one step of GW from it gives 1.94 and evGW₀ gives 2.06.", "One step keeps only the share Z of the correction, 0.75 at the top and 0.76 at the bottom, and iterating the levels restores part of the rest.", "Convergence: the first step is our DFT code's, extrapolated in its k-mesh and basis, with a remainder that is fitted to higher cutoffs in small cells. What the cycles add to it is VASP's, on 64 k-points with the screening cut off at 100 eV. The numerical error is about ±0.09 eV, its largest part from the first step's extrapolations."], "on_the_method": {"caveats": ["The numerical error is about ±0.09 eV, its largest part from the first step's extrapolations."], "uncertainty_of_the_calculation": {"band gap": "0.09 eV"}}}, "run_times": {"this_calculation": ["Our DFT code, G₀W₀@r²SCAN quasiparticle energies with their ground state, 6 runs (3 atoms): from 5 s (9 k-points, 168 bands, 100 eV screening cutoff) to 4.9 min (240 k-points, 168 bands, 100 eV screening cutoff) on 4 vCPUs (Intel Xeon), summing to 11 min.", "Our DFT code, r²SCAN+rVV10 single point with band energies, 2 runs (3 atoms, 144 k-points): 2 s (bands at 5 k-points) and 3 s (bands at 48 k-points) on 4 vCPUs (AMD EPYC)."]}}